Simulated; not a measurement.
{"subject": "Diffusion of Rh along the coincidence interface of Cu(111) with Ru(0001)", "series": ["Solutes and the host's own atoms diffusing along the coincidence interface of Cu(111) with Ru(0001), in which the moving element changes", "Diffusion of Rh along interfaces of Cu (fcc), in which the liner or cap changes"], "method": "Plane-wave PAW r²SCAN, at a cutoff of 450 eV, with no spin–orbit coupling, zero-point energy, tunnelling or entropy. The periodic cell has 417 sites and one defect, 15.8 Å from its images. Its size is fixed, as are the atoms at its second interface, 14.7 Å away through the Cu and 8.7 Å on the other side. The perfect crystal's cell has 108 sites, and meshes that are about as dense. A learned potential proposed the defect's forms and the hops between them, some of several atoms at once, from 4.5 Å into the Cu, where heights are negative, to 1.0 Å beyond the interface. The guest wasn't tried on the sites of the Ru or inside that, where it may lie lower. An optimiser of ours then relaxed on r²SCAN's forces the forms that might be lowest, and the forms and saddles of the lowest routes, aiming at 0.03 eV/Å, on 2 k-points and with a Gaussian smearing of 0.25 eV. Those runs had no spin. It passed by those of the host's hops that the potential, corrected by the case's DFT results, put about 0.3 eV or more under their route's top. Hops in which atoms pass from site to site in a ring round the cell were left out. Each relaxed hop was traced from end to end, in steps that move no atom by more than about 1 Å, so a short one may have no points but its ends and its top. No frequencies were calculated. Each energy is a single point on 12 k-points, with a search for lower electronic states, extrapolated from a smearing of 0.15 eV. There the program solves a few k-points and interpolates to the rest, and the search's trials take a coarser mesh. The other methods are such single points on r²SCAN's deciding structures, on 12 k-points, scaled to their own volume of Cu: PBEsol (360 eV, lengths × 0.9964) and RPBE (360 eV, lengths × 1.0269). Lengths, charges and moments are r²SCAN's. A route is a chain of hops that carries Rh on without end, at least partly along the named direction, and its migration barrier is its highest point over that defect's lowest form. A guest and its vacancy or extra atom travel together, within about half the cell's width, so routes on which they part are left out. Each activation energy counts from the lowest state in its own cell, so where the interface binds the mover it can have a higher one than the crystal and still carry more. An activation energy adds the cost of forming that defect from the lowest state of Rh in the same cell, with the host's atoms taken from or given to the perfect crystal.", "known_errors": "In random cases without a gap, a second search, twice as hard and on another potential, changed the easiest direction's value by 0.03 eV on average (2% of the mean value), and by over 0.1 eV in 4 of 32, and the other direction's by 0.02 eV on average (1% of the mean value), and by over 0.1 eV in 3 of 32. In tests, mostly of metals' grain boundaries, a new search in a cell of about twice the area changed the easiest direction's value by 0.15 eV on average (8% of the mean value), and by over 0.1 eV in 7 of 12, and the other direction's by 0.13 eV on average (6% of the mean value), and by over 0.1 eV in 3 of 11. One ordered boundary or interface at 0 K isn't a real one, which is more disordered and has many routes.", "lab_check": "This sort missed its lab check, of activation energies along wires' interfaces. Differences between liners or caps were off by 0.39 eV, or 128% of their measured size. Real liners and caps are often amorphous, and ours are crystals.", "clean_interface": {"method": "r²SCAN", "surface_cells_of_wire_and_partner": [13, 12], "angle_between_their_shortest_lattice_vectors_deg": 16.1, "wire_strain_percent": 0, "partner_principal_strains_percent": [-2.7, -2.7], "wire_thickness_A": 14.7, "partner_thickness_A": 8.7, "wire_atoms_in_a_full_layer": 13, "wire_atoms_added_at_the_interface": 0, "wires_outer_layers": [{"atoms": 13, "spacing_from_the_partners_first_layer_A": 2.29}], "pairs_across_the_interface": {"Cu-Ru": {"shortest_A": 2.47, "within_3.34_A": {"pairs_per_nm2": 58.4, "mean_A": 2.85}}}, "work_of_separation_J_m2": 3.27, "work_of_parting_one_layer_within_the_wire_J_m2": 3.22, "found_by": "learned potentials' searches over translations and the number of the wire's atoms, with the lowest forms relaxed in r²SCAN. The orientation and termination were chosen, and the interface was kept sharp."}, "doubts": ["This cell has three times the area of our usual one for this interface, in which a defect can join its own image, so other movers' values in that one aren't strictly comparable."], "in_the_perfect_crystal": [{"defect": "Rh on a site", "searched": {"PET-MAD": {"starts": 5, "forms": 1}, "r²SCAN": {"forms": 1}}, "forms": [{"form": "A", "Rh": {"neighbours_A": {"Cu": [2.56, 2.56, 2.56, 2.56, 2.56, 2.56, 2.56, 2.56, 2.56, 2.56, 2.56, 2.56]}, "next_atom_beyond_those_A": 3.58, "Voronoi_volume_A3": 11.9, "from_the_nearest_Cu_site_A": 0.0, "Bader_charge_e": -0.42}, "over_the_lowest_form_eV": {"r²SCAN": 0.0}}], "lowest_form_over_the_lowest_state_of_Rh_here_eV": {"r²SCAN": 0.0, "PBEsol": 0.0, "RPBE": 0.0}}, {"defect": "Rh in place of Cu, with one Cu vacancy", "searched": {"PET-MAD": {"starts": 20, "forms": 6, "paths": 9}, "r²SCAN": {"forms": 6, "paths": 1}}, "forms": [{"form": "A", "Rh": {"neighbours_A": {"Cu": [2.55, 2.55, 2.55, 2.55, 2.55, 2.55, 2.55, 2.55, 2.56, 2.56, 2.56, 2.56]}, "next_atom_beyond_those_A": 3.57, "Voronoi_volume_A3": 11.8, "from_the_nearest_Cu_site_A": 0.01, "Bader_charge_e": -0.44}, "emptiest_Cu_site_before_it_was_emptied": {"neighbours_A": {"Cu": [2.53, 2.53, 2.53, 2.53, 2.53, 2.53, 2.53, 2.53, 2.53, 2.53, 2.53, 2.53]}, "next_atom_beyond_those_A": 3.58, "Voronoi_volume_A3": 11.4}, "nearest_atom_to_that_site_now_A": 2.5, "Rh_to_that_A": 3.57, "over_the_lowest_form_eV": {"r²SCAN": 0.0}}, {"form": "B", "Rh": {"neighbours_A": {"Cu": [2.55, 2.55, 2.56, 2.56, 2.56, 2.56, 2.56, 2.56, 2.56, 2.56, 2.56, 2.56]}, "next_atom_beyond_those_A": 3.56, "Voronoi_volume_A3": 11.9, "from_the_nearest_Cu_site_A": 0.01, "Bader_charge_e": -0.43}, "emptiest_Cu_site_before_it_was_emptied": {"neighbours_A": {"Cu": [2.53, 2.53, 2.53, 2.53, 2.53, 2.53, 2.53, 2.53, 2.53, 2.53, 2.53, 2.53]}, "next_atom_beyond_those_A": 3.58, "Voronoi_volume_A3": 11.4}, "nearest_atom_to_that_site_now_A": 2.49, "Rh_to_that_A": 5.65, "over_the_lowest_form_eV": {"r²SCAN": 0.03}}, {"form": "C", "Rh": {"neighbours_A": {"Cu": [2.55, 2.55, 2.55, 2.56, 2.56, 2.56, 2.56, 2.56, 2.56, 2.56, 2.56, 2.59]}, "next_atom_beyond_those_A": 3.57, "Voronoi_volume_A3": 11.9, "from_the_nearest_Cu_site_A": 0.01, "Bader_charge_e": -0.42}, "emptiest_Cu_site_before_it_was_emptied": {"neighbours_A": {"Cu": [2.53, 2.53, 2.53, 2.53, 2.53, 2.53, 2.53, 2.53, 2.53, 2.53, 2.53, 2.53]}, "next_atom_beyond_those_A": 3.58, "Voronoi_volume_A3": 11.4}, "nearest_atom_to_that_site_now_A": 2.46, "Rh_to_that_A": 5.05, "over_the_lowest_form_eV": {"r²SCAN": 0.06}}, {"form": "D", "Rh": {"neighbours_A": {"Cu": [2.52, 2.53, 2.53, 2.53, 2.55, 2.55, 2.58, 2.58, 2.58, 2.58, 2.58]}, "next_atom_beyond_those_A": 3.5, "Voronoi_volume_A3": 12.8, "from_the_nearest_Cu_site_A": 0.06, "Bader_charge_e": -0.4}, "emptiest_Cu_site_before_it_was_emptied": {"neighbours_A": {"Cu": [2.53, 2.53, 2.53, 2.53, 2.53, 2.53, 2.53, 2.53, 2.53, 2.53, 2.53, 2.53]}, "next_atom_beyond_those_A": 3.58, "Voronoi_volume_A3": 11.4}, "nearest_atom_to_that_site_now_A": 2.47, "Rh_to_that_A": 2.47, "over_the_lowest_form_eV": {"r²SCAN": 0.07}}], "lowest_form_over_the_lowest_state_of_Rh_here_eV": {"r²SCAN": 1.14, "PBEsol": 1.24, "RPBE": 0.98}, "main_hops": [{"hop": 1, "between_forms": ["D", "D"], "atoms_that_move_A": [["Rh", 2.41]], "Rh_at_the_top": {"neighbours_A": {"Cu": [2.41, 2.41, 2.41, 2.41, 2.72, 2.73, 2.73, 2.73]}, "next_atom_beyond_those_A": 3.28, "Voronoi_volume_A3": 14.8, "Bader_charge_e": -0.29}, "top_over_its_two_ends_eV": {"r²SCAN": [1.18, 1.18]}, "top_over_the_lowest_form_eV": {"r²SCAN": 1.25}}], "lowest_route_in_any_direction": {"hops_in_a_repeat": 5, "repeat_A": 2.53, "highest_hop": 1, "migration_barrier_eV": {"r²SCAN": 1.25, "PBEsol": 1.26, "RPBE": 1.13}}}, {"defect": "Rh as an interstitial, or on a site beside an interstitial Cu atom", "not_calculated": "The learned potential put this defect's forms, and any routes that it found, over 1 eV above another's."}], "at_the_interface": [{"defect": "Rh on a site", "searched": {"PET-MAD": {"starts": 26, "forms": 10}, "r²SCAN": {"forms": 6}}, "forms": [{"form": "A", "Rh": {"height_A": -1.06, "neighbours_A": {"Cu": [2.48, 2.56, 2.59, 2.59, 2.6, 2.61, 2.61, 2.63, 2.64], "Ru": [2.56, 2.73, 2.8]}, "next_atom_beyond_those_A": 3.52, "Voronoi_volume_A3": 12.7, "from_the_nearest_Cu_site_A": 0.07, "Bader_charge_e": -0.36}, "over_the_lowest_form_eV": {"r²SCAN": 0.0}}, {"form": "B", "Rh": {"height_A": -1.14, "neighbours_A": {"Ru": [2.43], "Cu": [2.51, 2.54, 2.55, 2.55, 2.58, 2.59, 2.61, 2.64, 2.65]}, "next_atom_beyond_those_A": 3.09, "Voronoi_volume_A3": 12.9, "from_the_nearest_Cu_site_A": 0.1, "Bader_charge_e": -0.33}, "over_the_lowest_form_eV": {"r²SCAN": 0.04}}, {"form": "C", "Rh": {"height_A": -1.07, "neighbours_A": {"Cu": [2.53, 2.53, 2.54, 2.59, 2.59, 2.59, 2.61, 2.61, 2.61], "Ru": [2.66, 2.66, 2.67]}, "next_atom_beyond_those_A": 3.65, "Voronoi_volume_A3": 12.4, "from_the_nearest_Cu_site_A": 0.02, "Bader_charge_e": -0.38}, "over_the_lowest_form_eV": {"r²SCAN": 0.04}}], "lowest_form_over_the_lowest_state_of_Rh_here_eV": {"r²SCAN": 0.0, "PBEsol": 0.0, "RPBE": 0.0}}, {"defect": "Rh in place of Cu, with one Cu vacancy", "searched": {"PET-MAD": {"starts": 280, "forms": 254, "paths": 213}, "r²SCAN": {"forms": 21, "paths": 11, "further_tops_looked_at": 6}}, "forms": [{"form": "A", "Rh": {"height_A": -1.06, "neighbours_A": {"Cu": [2.5, 2.56, 2.59, 2.6, 2.6, 2.6, 2.61, 2.64, 2.64], "Ru": [2.57, 2.73, 2.76]}, "next_atom_beyond_those_A": 3.51, "Voronoi_volume_A3": 12.7, "from_the_nearest_Cu_site_A": 0.12, "Bader_charge_e": -0.36}, "emptiest_Cu_site_before_it_was_emptied": {"height_A": -1.24, "neighbours_A": {"Cu": [2.44, 2.46, 2.49, 2.51, 2.51, 2.51, 2.53, 2.59, 2.6], "Ru": [2.47]}, "next_atom_beyond_those_A": 3.17, "Voronoi_volume_A3": 12.2}, "nearest_atom_to_that_site_now_A": 2.25, "Rh_to_that_A": 4.53, "over_the_lowest_form_eV": {"r²SCAN": 0.0}}, {"form": "B", "Rh": {"height_A": -1.05, "neighbours_A": {"Cu": [2.5, 2.54, 2.59, 2.59, 2.6, 2.62, 2.62, 2.63, 2.69], "Ru": [2.57, 2.75, 2.75]}, "next_atom_beyond_those_A": 3.55, "Voronoi_volume_A3": 12.7, "from_the_nearest_Cu_site_A": 0.12, "Bader_charge_e": -0.36}, "emptiest_Cu_site_before_it_was_emptied": {"height_A": -1.24, "neighbours_A": {"Cu": [2.44, 2.46, 2.49, 2.51, 2.51, 2.51, 2.53, 2.59, 2.6], "Ru": [2.47]}, "next_atom_beyond_those_A": 3.17, "Voronoi_volume_A3": 12.2}, "nearest_atom_to_that_site_now_A": 2.24, "Rh_to_that_A": 5.05, "over_the_lowest_form_eV": {"r²SCAN": 0.03}}, {"form": "C", "Rh": {"height_A": -1.08, "neighbours_A": {"Cu": [2.5, 2.52, 2.55, 2.57, 2.59, 2.6, 2.62, 2.63, 2.7], "Ru": [2.56, 2.66]}, "next_atom_beyond_those_A": 3.04, "Voronoi_volume_A3": 12.7, "from_the_nearest_Cu_site_A": 0.21, "Bader_charge_e": -0.36}, "emptiest_Cu_site_before_it_was_emptied": {"height_A": -1.24, "neighbours_A": {"Cu": [2.44, 2.46, 2.49, 2.51, 2.51, 2.51, 2.53, 2.59, 2.6], "Ru": [2.47]}, "next_atom_beyond_those_A": 3.17, "Voronoi_volume_A3": 12.2}, "nearest_atom_to_that_site_now_A": 2.11, "Rh_to_that_A": 4.08, "over_the_lowest_form_eV": {"r²SCAN": 0.04}}, {"form": "D", "Rh": {"height_A": -1.06, "neighbours_A": {"Cu": [2.54, 2.55, 2.55, 2.57, 2.58, 2.6, 2.64, 2.69], "Ru": [2.61, 2.64, 2.75]}, "next_atom_beyond_those_A": 3.48, "Voronoi_volume_A3": 13.7, "from_the_nearest_Cu_site_A": 0.17, "Bader_charge_e": -0.34}, "emptiest_Cu_site_before_it_was_emptied": {"height_A": -1.15, "neighbours_A": {"Cu": [2.44, 2.46, 2.47, 2.48, 2.52, 2.6, 2.6, 2.61, 2.63], "Ru": [2.51, 2.84, 3.04]}, "next_atom_beyond_those_A": 3.45, "Voronoi_volume_A3": 12.2}, "nearest_atom_to_that_site_now_A": 2.27, "Rh_to_that_A": 2.31, "over_the_lowest_form_eV": {"r²SCAN": 0.27}}, {"form": "E", "Rh": {"height_A": -1.1, "neighbours_A": {"Cu": [2.49, 2.55, 2.55, 2.56, 2.57, 2.61, 2.63, 2.64, 2.65], "Ru": [2.5, 2.79, 2.97]}, "next_atom_beyond_those_A": 3.46, "Voronoi_volume_A3": 12.7, "from_the_nearest_Cu_site_A": 0.07, "Bader_charge_e": -0.36}, "emptiest_Cu_site_before_it_was_emptied": {"height_A": -1.15, "neighbours_A": {"Cu": [2.44, 2.46, 2.47, 2.48, 2.52, 2.6, 2.6, 2.61, 2.63], "Ru": [2.51, 2.84, 3.04]}, "next_atom_beyond_those_A": 3.45, "Voronoi_volume_A3": 12.2}, "nearest_atom_to_that_site_now_A": 2.28, "Rh_to_that_A": 4.28, "over_the_lowest_form_eV": {"r²SCAN": 0.3}}, {"form": "F", "Rh": {"height_A": -1.1, "neighbours_A": {"Cu": [2.49, 2.5, 2.55, 2.58, 2.6, 2.72, 2.73, 2.76], "Ru": [2.52, 2.69, 2.95]}, "next_atom_beyond_those_A": 3.29, "Voronoi_volume_A3": 14.2, "from_the_nearest_Cu_site_A": 0.16, "Bader_charge_e": -0.32}, "emptiest_Cu_site_before_it_was_emptied": {"height_A": -1.12, "neighbours_A": {"Cu": [2.41, 2.44, 2.5, 2.53, 2.55, 2.57, 2.59, 2.6, 2.63], "Ru": [2.56, 2.68]}, "next_atom_beyond_those_A": 3.18, "Voronoi_volume_A3": 12.2}, "nearest_atom_to_that_site_now_A": 2.22, "Rh_to_that_A": 2.28, "over_the_lowest_form_eV": {"r²SCAN": 0.38}}, {"form": "G", "Rh": {"height_A": -1.09, "neighbours_A": {"Cu": [2.47, 2.49, 2.58, 2.6, 2.64, 2.72, 2.75, 2.76], "Ru": [2.52, 2.69]}, "next_atom_beyond_those_A": 3.07, "Voronoi_volume_A3": 14.4, "from_the_nearest_Cu_site_A": 0.41, "Bader_charge_e": -0.3}, "emptiest_Cu_site_before_it_was_emptied": {"height_A": -1.08, "neighbours_A": {"Cu": [2.47, 2.47, 2.47, 2.55, 2.55, 2.55, 2.6, 2.6, 2.6], "Ru": [2.68, 2.68, 2.68]}, "next_atom_beyond_those_A": 3.63, "Voronoi_volume_A3": 12.0}, "nearest_atom_to_that_site_now_A": 2.09, "Rh_to_that_A": 2.09, "over_the_lowest_form_eV": {"r²SCAN": 0.52}}], "lowest_form_over_the_lowest_state_of_Rh_here_eV": {"r²SCAN": 0.82, "PBEsol": 0.92, "RPBE": 0.77}, "main_hops": [{"hop": 1, "between_forms": ["one that isn't listed", "one that isn't listed"], "atoms_that_move_A": [["Cu", 2.0]], "Cu_at_the_top": {"height_A": -1.07, "neighbours_A": {"Cu": [2.36, 2.39, 2.46, 2.71, 2.73, 2.97], "Ru": [2.58, 2.6]}, "next_atom_beyond_those_A": 3.11, "Voronoi_volume_A3": 15.2, "Bader_charge_e": 0.1}, "top_over_the_lowest_form_eV": {"r²SCAN": 0.81}}, {"hop": 2, "between_forms": ["G", "E"], "atoms_that_move_A": [["Cu", 2.21]], "Cu_at_the_top": {"height_A": -1.04, "neighbours_A": {"Cu": [2.36, 2.37, 2.39, 2.77, 2.84], "Ru": [2.54, 2.7, 2.74]}, "next_atom_beyond_those_A": 3.04, "Voronoi_volume_A3": 14.8, "Bader_charge_e": 0.1}, "top_over_its_two_ends_eV": {"r²SCAN": [0.3, 0.52]}, "top_over_the_lowest_form_eV": {"r²SCAN": 0.82}}, {"hop": 3, "between_forms": ["E", "F"], "atoms_that_move_A": [["Cu", 2.61]], "Cu_at_the_top": {"height_A": -1.1, "neighbours_A": {"Cu": [2.32, 2.33, 2.35, 2.71, 2.72, 2.89], "Ru": [2.5, 2.67]}, "next_atom_beyond_those_A": 3.1, "Voronoi_volume_A3": 14.4, "Bader_charge_e": 0.08}, "top_over_its_two_ends_eV": {"r²SCAN": [0.58, 0.5]}, "top_over_the_lowest_form_eV": {"r²SCAN": 0.87}}, {"hop": 4, "between_forms": ["G", "D"], "atoms_that_move_A": [["Rh", 1.93]], "Rh_at_the_top": {"height_A": -1.04, "neighbours_A": {"Cu": [2.43, 2.46, 2.48, 2.74, 2.82, 2.85, 2.92], "Ru": [2.57, 2.66, 2.72]}, "next_atom_beyond_those_A": 3.15, "Voronoi_volume_A3": 14.3, "Bader_charge_e": -0.27}, "top_over_its_two_ends_eV": {"r²SCAN": [0.39, 0.64]}, "top_over_the_lowest_form_eV": {"r²SCAN": 0.9}}], "lowest_route_along_[-101]": {"hops_in_a_repeat": 20, "repeat_A": {"[-101]": 6.32, "[1-21]": 6.57}, "highest_hop": 4, "migration_barrier_eV": {"r²SCAN": 0.9, "PBEsol": 0.9, "RPBE": 0.79}}, "lowest_route_along_[1-21]": {"hops_in_a_repeat": 20, "repeat_A": {"[-101]": 6.32, "[1-21]": 6.57}, "highest_hop": 4, "migration_barrier_eV": {"r²SCAN": 0.9, "PBEsol": 0.9, "RPBE": 0.79}}}, {"defect": "Rh as an interstitial, or on a site beside an interstitial Cu atom", "not_calculated": "The learned potential put this defect's forms, and any routes that it found, over 1 eV above another's."}], "result": {"in the perfect crystal": {"carried_in_r²SCAN_by": "Rh in place of Cu, with one Cu vacancy", "activation_energy_eV": {"r²SCAN": 2.38, "PBEsol": 2.5, "RPBE": 2.11}}, "along [-101]": {"carried_in_r²SCAN_by": "Rh in place of Cu, with one Cu vacancy", "activation_energy_eV": {"r²SCAN": 1.72, "PBEsol": 1.82, "RPBE": 1.57}}, "along [1-21]": {"carried_in_r²SCAN_by": "Rh in place of Cu, with one Cu vacancy", "activation_energy_eV": {"r²SCAN": 1.72, "PBEsol": 1.82, "RPBE": 1.57}}, "segregation_energy_eV_negative_if_bound": {"r²SCAN": -0.06, "PBEsol": -0.09, "RPBE": -0.08}, "easiest_top_over_the_lowest_state_in_the_perfect_crystal_eV": {"r²SCAN": 1.66, "PBEsol": 1.72, "RPBE": 1.49}, "easiest_direction_less_the_perfect_crystal_eV": {"r²SCAN": -0.66, "PBEsol": -0.68, "RPBE": -0.54}, "agreement": "The methods agree on the sign. In r²SCAN, PBEsol and RPBE the activation energy is lower along the interface. They span 0.14 eV, or 21% of the largest.", "with_the_segregation_energy_counted": {"about": "That difference plus the segregation energy is the change in the activation energy of the flux of Rh, while it's dilute and in equilibrium with the perfect crystal. A strongly bound one soon fills its sites, and then gains less.", "easiest_direction_less_the_perfect_crystal_eV": {"r²SCAN": -0.73, "PBEsol": -0.77, "RPBE": -0.62}, "agreement": "The methods agree on the sign. In r²SCAN, PBEsol and RPBE that flux has a lower activation energy along the interface. They span 0.15 eV, or 19% of the largest."}, "log10_rates": {"about": "The common logarithm of (kT/h) exp(−E/kT), per second, with that activation energy as E. The prefactor is assumed, and entropies and correlation are left out, so it may be off by a few powers of ten.", "at_100_C": {"easiest direction": {"r²SCAN": -10.3, "PBEsol": -11.7, "RPBE": -8.3, "spread": 3.4}, "perfect crystal": {"r²SCAN": -19.3, "PBEsol": -20.9, "RPBE": -15.6, "spread": 5.3}}, "at_400_C": {"easiest direction": {"r²SCAN": 0.3, "PBEsol": -0.5, "RPBE": 1.4, "spread": 1.9}, "perfect crystal": {"r²SCAN": -4.7, "PBEsol": -5.6, "RPBE": -2.7, "spread": 2.9}}}}, "structures": {"of": "Rh in place of Cu, with one Cu vacancy, at the interface, relaxed in r²SCAN", "cell_A": [[-3.7923, 15.3264, 0.0], [-11.3769, -10.9474, 0.0], [0.0, 0.0, 23.3596]], "interface_at_z_A": 11.68, "symbols": "Ru Ru Ru Ru Ru Ru Ru Ru Ru Ru Ru Ru Ru Ru Ru Ru Ru Ru Ru Ru Ru Ru Ru Ru Ru Ru Ru Ru Ru Ru Ru Ru Ru Ru Ru Ru Cu Cu Cu Cu Cu Cu Cu Cu Cu Cu Cu Cu Cu Cu Cu Cu Cu Cu Cu Cu Cu Cu Cu Cu Cu Cu Cu Cu Cu Cu Cu Cu Cu Cu Cu Cu Cu Cu Cu Ru Ru Ru Ru Ru Ru Ru Ru Ru Ru Ru Ru Ru Ru Ru Ru Ru Ru Ru Ru Ru Ru Ru Ru Ru Ru Ru Ru Ru Ru Ru Ru Ru Ru Ru Ru Ru Ru Ru Ru Ru Ru Ru Ru Ru Ru Ru Ru Ru Ru Ru Ru Ru Ru Ru Ru Ru Ru Ru Ru Ru Ru Ru Ru Ru Ru Ru Ru Ru Ru Ru Ru Ru Ru Ru Ru Ru Ru Ru Ru Ru Ru Ru Ru Ru Ru Ru Ru Ru Ru Ru Ru Ru Ru Ru Ru Ru Ru Ru Ru Ru Ru Ru Ru Ru Ru Ru Ru Cu Cu Cu Cu Cu Cu Cu Cu Cu Cu Cu Cu Cu Cu Cu Cu Cu Cu Cu Cu Cu Cu Cu Cu Cu Cu Cu Cu Cu Cu Cu Cu Cu Cu Cu Cu Cu Cu Cu Cu Cu Cu Cu Cu Cu Cu Cu Cu Cu Cu Cu Cu Cu Cu Cu Cu Cu Cu Cu Cu Cu Cu Cu Cu Cu Cu Cu Cu Cu Cu Cu Cu Cu Cu Cu Cu Cu Cu Cu Cu Cu Cu Cu Cu Cu Cu Cu Cu Cu Cu Cu Cu Cu Cu Cu Cu Cu Cu Cu Cu Cu Cu Cu Cu Cu Cu Cu Cu Cu Cu Cu Cu Cu Cu Cu Cu Cu Cu Cu Cu Cu Cu Cu Cu Cu Cu Cu Cu Cu Cu Cu Cu Cu Cu Cu Cu Cu Cu Cu Cu Cu Cu Cu Cu Cu Cu Cu Cu Cu Cu Cu Cu Cu Cu Cu Cu Cu Cu Cu Cu Cu Cu Cu Cu Cu Cu Cu Cu Cu Cu Cu Cu Cu Cu Cu Cu Cu Cu Cu Cu Cu Cu Cu Cu Cu Cu Cu Cu Cu Cu Cu Cu Cu Cu Cu Cu Cu Cu Cu Cu Cu Cu Cu Cu Cu Cu Cu Cu Cu Cu Cu Cu Cu Cu Cu Cu Cu Cu Cu Cu Cu Cu Cu Cu Cu Cu Cu Cu Cu Cu Cu Cu Rh", "lowest_form_A": [[-15.15, 4.38, 19.22], [-3.14, 3.22, 19.2], [-2.56, 0.69, 19.21], [-8.22, 4.76, 19.21], [-5.67, 4.04, 19.2], [-5.11, 1.44, 19.2], [-10.78, 5.44, 19.21], [-7.6, 2.21, 19.21], [-6.98, -0.37, 19.22], [-12.61, 3.62, 19.21], [-10.09, 2.89, 19.21], [-9.49, 0.32, 19.22], [-6.3, 6.56, 19.22], [5.71, 5.42, 19.2], [6.29, 2.88, 19.21], [0.62, 6.95, 19.21], [3.18, 6.23, 19.2], [3.74, 3.63, 19.2], [-1.93, 7.63, 19.21], [1.25, 4.4, 19.21], [1.86, 1.82, 19.22], [-3.76, 5.81, 19.21], [-1.25, 5.08, 19.21], [-0.64, 2.51, 19.22], [-12.62, 13.13, 19.22], [-0.62, 11.98, 19.2], [-0.04, 9.44, 19.21], [-5.7, 13.52, 19.21], [-3.14, 12.8, 19.2], [-2.58, 10.2, 19.2], [-8.25, 14.2, 19.21], [-5.07, 10.97, 19.21], [-4.46, 8.39, 19.22], [-10.09, 12.38, 19.21], [-7.57, 11.64, 19.21], [-6.96, 9.08, 19.22], [-2.05, 1.56, 21.5], [-12.31, 1.55, 21.6], [-13.63, 3.63, 21.5], [-8.44, -0.75, 21.44], [-9.72, 1.51, 21.48], [-11.02, 3.68, 21.46], [-5.84, -0.76, 21.48], [-7.1, 1.33, 21.5], [-8.45, 3.56, 21.46], [-3.31, -0.72, 21.46], [-4.51, 1.46, 21.6], [-5.96, 3.51, 21.6], [-7.22, 5.77, 21.48], [6.8, 3.75, 21.5], [-3.46, 3.74, 21.6], [-4.78, 5.82, 21.5], [0.41, 1.44, 21.44], [-0.87, 3.7, 21.48], [-2.17, 5.87, 21.46], [3.01, 1.43, 21.48], [1.75, 3.52, 21.5], [0.4, 5.75, 21.46], [5.54, 1.46, 21.46], [4.34, 3.64, 21.6], [2.89, 5.7, 21.6], [1.63, 7.96, 21.48], [0.48, 10.32, 21.5], [-9.78, 10.31, 21.6], [-11.1, 12.38, 21.5], [-5.91, 8.01, 21.44], [-7.19, 10.26, 21.48], [-8.49, 12.44, 21.46], [-3.31, 8.0, 21.48], [-4.57, 10.09, 21.5], [-5.92, 12.32, 21.46], [-0.78, 8.03, 21.46], [-1.98, 10.21, 21.6], [-3.43, 12.26, 21.6], [-4.69, 14.53, 21.48], [-1.04, 1.08, 12.82], [-4.24, 4.38, 12.84], [-3.57, 1.83, 12.83], [-9.23, 5.85, 12.83], [-6.71, 5.07, 12.83], [-6.11, 2.51, 12.83], [-5.46, 0.01, 12.83], [-8.64, 3.27, 12.72], [-8.04, 0.7, 12.81], [-7.38, -1.82, 12.82], [-11.2, 4.06, 12.81], [-10.56, 1.48, 12.82], [-6.32, 6.56, 14.95], [-3.17, 3.27, 14.96], [-2.54, 0.72, 14.95], [-8.22, 4.73, 14.9], [-5.69, 3.99, 14.95], [-5.06, 1.45, 14.96], [-10.74, 5.47, 14.92], [-7.6, 2.18, 14.9], [-6.96, -0.37, 14.94], [-12.65, 3.64, 14.94], [-10.11, 2.92, 14.88], [-9.49, 0.36, 14.94], [-1.06, 1.08, 17.1], [-4.21, 4.37, 17.11], [-3.59, 1.8, 17.12], [-9.28, 5.81, 17.07], [-6.75, 5.1, 17.1], [-6.13, 2.55, 17.11], [-5.49, -0.02, 17.1], [-8.65, 3.28, 17.06], [-8.02, 0.73, 17.09], [-13.69, 4.73, 17.1], [-11.16, 4.0, 17.07], [-10.53, 1.45, 17.1], [7.81, 3.26, 12.82], [4.61, 6.57, 12.83], [5.28, 4.02, 12.83], [-0.38, 8.04, 12.83], [2.12, 7.26, 12.83], [2.73, 4.69, 12.83], [3.38, 2.2, 12.83], [0.19, 5.44, 12.84], [0.81, 2.89, 12.82], [1.47, 0.38, 12.82], [-2.34, 6.24, 12.83], [-1.73, 3.66, 12.83], [2.53, 8.74, 14.94], [5.68, 5.46, 14.96], [6.32, 2.91, 14.95], [0.63, 6.92, 14.92], [3.16, 6.18, 14.96], [3.79, 3.64, 14.96], [-1.9, 7.66, 14.93], [1.26, 4.36, 14.94], [1.89, 1.82, 14.94], [-3.8, 5.83, 14.94], [-1.28, 5.1, 14.92], [-0.65, 2.54, 14.94], [7.79, 3.26, 17.1], [4.64, 6.56, 17.11], [5.26, 3.99, 17.12], [-0.43, 8.01, 17.08], [2.1, 7.29, 17.1], [2.73, 4.74, 17.11], [3.36, 2.17, 17.1], [0.2, 5.47, 17.08], [0.83, 2.91, 17.1], [-4.84, 6.92, 17.1], [-2.31, 6.19, 17.08], [-1.69, 3.64, 17.1], [1.5, 9.83, 12.82], [-1.72, 13.14, 12.84], [-1.04, 10.59, 12.82], [-6.7, 14.6, 12.83], [-4.2, 13.82, 12.83], [-3.59, 11.26, 12.83], [-2.94, 8.77, 12.82], [-6.13, 12.0, 12.84], [-5.51, 9.46, 12.82], [-4.84, 6.94, 12.82], [-8.66, 12.81, 12.83], [-8.05, 10.22, 12.83], [-3.79, 15.31, 14.94], [-0.64, 12.03, 14.96], [-0.0, 9.48, 14.95], [-5.69, 13.48, 14.92], [-3.16, 12.75, 14.96], [-2.53, 10.21, 14.95], [-8.22, 14.23, 14.93], [-5.06, 10.93, 14.94], [-4.43, 8.39, 14.94], [-10.12, 12.4, 14.94], [-7.6, 11.66, 14.92], [-6.96, 9.11, 14.94], [1.47, 9.84, 17.1], [-1.68, 13.12, 17.12], [-1.06, 10.56, 17.12], [-6.75, 14.57, 17.08], [-4.22, 13.85, 17.1], [-3.59, 11.3, 17.12], [-2.96, 8.74, 17.1], [-6.12, 12.03, 17.08], [-5.49, 9.48, 17.1], [-11.17, 13.49, 17.1], [-8.64, 12.76, 17.08], [-8.01, 10.2, 17.1], [-0.84, 0.68, 0.18], [-10.98, 0.71, 0.23], [-12.25, 2.93, 0.24], [-7.17, -1.48, 0.18], [-8.46, 0.68, 0.18], [-9.73, 2.89, 0.2], [-10.95, 5.09, 0.2], [-5.89, 0.69, 0.23], [-7.21, 2.84, 0.24], [-8.43, 5.04, 0.2], [-3.33, 0.68, 0.24], [-4.65, 2.88, 0.28], [-5.92, 5.05, 0.23], [-14.76, 4.32, 2.26], [-9.72, -0.07, 2.27], [-10.99, 2.13, 2.28], [-12.24, 4.34, 2.28], [-7.19, -0.05, 2.27], [-8.47, 2.12, 2.28], [-9.71, 4.32, 2.27], [-4.65, -0.06, 2.28], [-5.93, 2.13, 2.31], [-7.18, 4.31, 2.28], [-2.11, -0.08, 2.27], [-3.39, 2.12, 2.3], [-4.66, 4.33, 2.31], [-10.98, 3.57, 4.34], [-5.94, -0.8, 4.34], [-7.21, 1.38, 4.36], [-8.46, 3.57, 4.34], [-3.4, -0.81, 4.33], [-4.67, 1.38, 4.36], [-5.93, 3.57, 4.37], [-7.18, 5.75, 4.34], [-2.13, 1.36, 4.34], [-12.25, 1.37, 4.35], [-13.5, 3.58, 4.35], [-8.46, -0.81, 4.35], [-9.73, 1.37, 4.34], [-9.72, 2.81, 6.4], [-11.0, 5.01, 6.4], [-5.96, 0.64, 6.42], [-7.21, 2.83, 6.43], [-8.45, 5.01, 6.4], [-3.42, 0.62, 6.4], [-4.67, 2.82, 6.42], [-5.93, 5.01, 6.43], [-0.87, 0.61, 6.41], [-11.0, 0.6, 6.41], [-12.24, 2.82, 6.41], [-7.2, -1.55, 6.42], [-8.48, 0.62, 6.43], [-8.46, 2.1, 8.5], [-9.71, 4.26, 8.42], [-4.73, -0.1, 8.46], [-5.96, 2.1, 8.5], [-7.22, 4.28, 8.5], [-2.18, -0.12, 8.45], [-3.44, 2.05, 8.48], [-4.68, 4.25, 8.51], [-14.76, 4.26, 8.5], [-9.76, -0.16, 8.51], [-10.96, 2.03, 8.44], [-12.22, 4.23, 8.5], [-7.23, -0.1, 8.52], [-7.36, 5.76, 10.54], [-9.57, 1.26, 10.54], [-13.52, 3.5, 10.57], [-6.0, -0.97, 10.56], [-10.75, 3.4, 10.47], [-3.56, -0.9, 10.46], [-7.15, 1.4, 10.56], [-4.75, 1.32, 10.58], [-2.23, 1.33, 10.56], [-6.02, 3.62, 10.57], [-8.47, -0.89, 10.59], [8.01, 2.86, 0.18], [-2.13, 2.9, 0.23], [-3.4, 5.12, 0.24], [1.68, 0.71, 0.18], [0.39, 2.87, 0.18], [-0.88, 5.08, 0.19], [-2.1, 7.28, 0.2], [2.96, 2.88, 0.22], [1.64, 5.03, 0.23], [0.41, 7.23, 0.19], [5.52, 2.87, 0.24], [4.2, 5.07, 0.28], [2.92, 7.24, 0.22], [-5.91, 6.51, 2.27], [-0.87, 2.12, 2.26], [-2.14, 4.32, 2.28], [-3.39, 6.53, 2.28], [1.66, 2.13, 2.26], [0.38, 4.31, 2.27], [-0.87, 6.5, 2.26], [4.2, 2.13, 2.28], [2.92, 4.32, 2.3], [1.66, 6.5, 2.28], [6.74, 2.11, 2.28], [5.46, 4.31, 2.3], [4.19, 6.52, 2.3], [-2.14, 5.76, 4.34], [2.92, 1.39, 4.34], [1.64, 3.56, 4.34], [0.39, 5.75, 4.32], [5.45, 1.38, 4.34], [4.18, 3.57, 4.35], [2.92, 5.76, 4.35], [1.66, 7.94, 4.34], [6.72, 3.56, 4.34], [-3.4, 3.56, 4.36], [-4.66, 5.76, 4.36], [0.4, 1.37, 4.34], [-0.88, 3.55, 4.33], [-0.88, 4.98, 6.38], [-2.16, 7.2, 6.39], [2.9, 2.83, 6.41], [1.65, 5.01, 6.39], [0.38, 7.19, 6.38], [5.43, 2.82, 6.4], [4.18, 5.01, 6.42], [2.93, 7.2, 6.4], [7.97, 2.81, 6.41], [-2.14, 2.79, 6.41], [-3.41, 5.0, 6.42], [1.66, 0.63, 6.43], [0.38, 2.8, 6.41], [0.39, 4.24, 8.43], [-0.91, 6.42, 8.4], [4.13, 2.08, 8.46], [2.91, 4.28, 8.48], [1.67, 6.47, 8.42], [6.67, 2.08, 8.45], [5.42, 4.25, 8.48], [4.2, 6.45, 8.49], [-5.95, 6.44, 8.52], [-0.89, 2.03, 8.49], [-2.14, 4.19, 8.45], [-3.42, 6.42, 8.48], [1.64, 2.07, 8.51], [1.55, 7.95, 10.51], [-3.4, 3.45, 10.59], [-0.75, 3.48, 10.52], [-4.72, 5.66, 10.58], [2.88, 1.21, 10.56], [-2.12, 5.54, 10.47], [5.33, 1.27, 10.45], [1.72, 3.56, 10.55], [4.13, 3.5, 10.58], [0.42, 5.75, 10.4], [6.63, 3.51, 10.56], [2.92, 5.79, 10.56], [0.4, 1.33, 10.6], [1.69, 9.44, 0.18], [-8.45, 9.47, 0.22], [-9.72, 11.69, 0.24], [-4.64, 7.28, 0.18], [-5.93, 9.44, 0.18], [-7.2, 11.65, 0.19], [-8.42, 13.85, 0.2], [-3.36, 9.44, 0.22], [-4.68, 11.6, 0.23], [-5.9, 13.8, 0.19], [-0.81, 9.44, 0.24], [-2.12, 11.64, 0.28], [-3.4, 13.81, 0.22], [-12.23, 13.08, 2.27], [-7.19, 8.69, 2.26], [-8.46, 10.89, 2.28], [-9.71, 13.1, 2.28], [-4.66, 8.7, 2.26], [-5.94, 10.88, 2.27], [-7.18, 13.08, 2.26], [-2.12, 8.7, 2.28], [-3.4, 10.88, 2.3], [-4.66, 13.06, 2.27], [0.42, 8.68, 2.27], [-0.86, 10.88, 2.3], [-2.13, 13.08, 2.3], [-8.46, 12.33, 4.33], [-3.41, 7.96, 4.35], [-4.68, 10.14, 4.34], [-5.93, 12.32, 4.32], [-0.88, 7.94, 4.33], [-2.14, 10.13, 4.35], [-3.4, 12.33, 4.35], [-4.65, 14.51, 4.33], [0.39, 10.12, 4.34], [-9.72, 10.14, 4.35], [-10.98, 12.34, 4.35], [-5.93, 7.94, 4.34], [-7.2, 10.13, 4.33], [-7.2, 11.57, 6.38], [-8.48, 13.78, 6.39], [-3.43, 9.4, 6.42], [-4.67, 11.58, 6.4], [-5.93, 13.77, 6.38], [-0.9, 9.37, 6.4], [-2.15, 11.58, 6.41], [-3.39, 13.77, 6.4], [1.65, 9.37, 6.42], [-8.47, 9.37, 6.4], [-9.72, 11.58, 6.41], [-4.68, 7.2, 6.43], [-5.95, 9.38, 6.41], [-5.93, 10.84, 8.44], [-7.22, 13.01, 8.4], [-2.2, 8.63, 8.46], [-3.42, 10.86, 8.49], [-4.65, 13.06, 8.43], [0.34, 8.61, 8.44], [-0.91, 10.8, 8.47], [-2.12, 13.02, 8.48], [-12.25, 13.02, 8.49], [-7.22, 8.62, 8.49], [-8.45, 10.78, 8.44], [-9.73, 13.01, 8.47], [-4.7, 8.64, 8.51], [-4.78, 14.58, 10.52], [-9.68, 10.03, 10.59], [-7.07, 10.07, 10.53], [-11.0, 12.23, 10.57], [-3.49, 7.78, 10.56], [-8.41, 12.14, 10.46], [-1.05, 7.78, 10.46], [-4.62, 10.15, 10.55], [-2.21, 10.04, 10.58], [-5.9, 12.37, 10.41], [0.29, 9.97, 10.56], [-3.43, 12.39, 10.56], [-5.96, 7.89, 10.6], [-12.17, 1.28, 10.62]], "top_of_the_easiest_route_A": [[-15.15, 4.38, 19.22], [-3.14, 3.22, 19.2], [-2.56, 0.69, 19.21], [-8.22, 4.76, 19.21], [-5.67, 4.04, 19.2], [-5.11, 1.44, 19.2], [-10.78, 5.44, 19.21], [-7.6, 2.21, 19.21], [-6.98, -0.37, 19.22], [-12.61, 3.62, 19.21], [-10.09, 2.89, 19.21], [-9.49, 0.32, 19.22], [-6.3, 6.56, 19.22], [5.71, 5.42, 19.2], [6.29, 2.88, 19.21], [0.62, 6.95, 19.21], [3.18, 6.23, 19.2], [3.74, 3.63, 19.2], [-1.93, 7.63, 19.21], [1.25, 4.4, 19.21], [1.86, 1.82, 19.22], [-3.76, 5.81, 19.21], [-1.25, 5.08, 19.21], [-0.64, 2.51, 19.22], [-12.62, 13.13, 19.22], [-0.62, 11.98, 19.2], [-0.04, 9.44, 19.21], [-5.7, 13.52, 19.21], [-3.14, 12.8, 19.2], [-2.58, 10.2, 19.2], [-8.25, 14.2, 19.21], [-5.07, 10.97, 19.21], [-4.46, 8.39, 19.22], [-10.09, 12.38, 19.21], [-7.57, 11.64, 19.21], [-6.96, 9.08, 19.22], [-2.05, 1.56, 21.5], [-12.31, 1.55, 21.6], [-13.63, 3.63, 21.5], [-8.44, -0.75, 21.44], [-9.72, 1.51, 21.48], [-11.02, 3.68, 21.46], [-5.84, -0.76, 21.48], [-7.1, 1.33, 21.5], [-8.45, 3.56, 21.46], [-3.31, -0.72, 21.46], [-4.51, 1.46, 21.6], [-5.96, 3.51, 21.6], [-7.22, 5.77, 21.48], [6.8, 3.75, 21.5], [-3.46, 3.74, 21.6], [-4.78, 5.82, 21.5], [0.41, 1.44, 21.44], [-0.87, 3.7, 21.48], [-2.17, 5.87, 21.46], [3.01, 1.43, 21.48], [1.75, 3.52, 21.5], [0.4, 5.75, 21.46], [5.54, 1.46, 21.46], [4.34, 3.64, 21.6], [2.89, 5.7, 21.6], [1.63, 7.96, 21.48], [0.48, 10.32, 21.5], [-9.78, 10.31, 21.6], [-11.1, 12.38, 21.5], [-5.91, 8.01, 21.44], [-7.19, 10.26, 21.48], [-8.49, 12.44, 21.46], [-3.31, 8.0, 21.48], [-4.57, 10.09, 21.5], [-5.92, 12.32, 21.46], [-0.78, 8.03, 21.46], [-1.98, 10.21, 21.6], [-3.43, 12.26, 21.6], [-4.69, 14.53, 21.48], [-1.04, 1.08, 12.83], [-4.24, 4.36, 12.83], [-3.57, 1.83, 12.84], [-9.25, 5.85, 12.84], [-6.74, 5.11, 12.76], [-6.12, 2.53, 12.82], [-5.48, 0.02, 12.83], [-8.66, 3.24, 12.74], [-8.04, 0.71, 12.8], [-7.38, -1.82, 12.81], [-11.21, 4.06, 12.82], [-10.57, 1.47, 12.82], [-6.33, 6.56, 14.94], [-3.18, 3.28, 14.96], [-2.54, 0.73, 14.96], [-8.22, 4.73, 14.89], [-5.7, 4.01, 14.93], [-5.07, 1.46, 14.96], [-10.75, 5.47, 14.92], [-7.6, 2.18, 14.91], [-6.97, -0.37, 14.94], [-12.65, 3.63, 14.94], [-10.12, 2.91, 14.9], [-9.5, 0.36, 14.94], [-1.06, 1.08, 17.1], [-4.22, 4.37, 17.12], [-3.6, 1.8, 17.12], [-9.28, 5.81, 17.08], [-6.76, 5.1, 17.1], [-6.13, 2.55, 17.11], [-5.49, -0.01, 17.1], [-8.65, 3.28, 17.07], [-8.02, 0.73, 17.09], [-13.7, 4.73, 17.1], [-11.16, 4.0, 17.08], [-10.54, 1.45, 17.1], [7.78, 3.33, 12.84], [4.61, 6.56, 12.83], [5.26, 4.03, 12.85], [-0.39, 8.03, 12.83], [2.1, 7.25, 12.83], [2.71, 4.7, 12.83], [3.38, 2.2, 12.83], [0.17, 5.43, 12.83], [0.81, 2.88, 12.81], [1.46, 0.37, 12.82], [-2.37, 6.24, 12.81], [-1.73, 3.66, 12.84], [2.52, 8.74, 14.94], [5.68, 5.47, 14.96], [6.31, 2.92, 14.95], [0.62, 6.92, 14.91], [3.15, 6.18, 14.95], [3.78, 3.65, 14.96], [-1.9, 7.66, 14.92], [1.25, 4.36, 14.93], [1.89, 1.82, 14.94], [-3.81, 5.83, 14.93], [-1.29, 5.1, 14.92], [-0.65, 2.54, 14.94], [7.78, 3.26, 17.11], [4.63, 6.56, 17.12], [5.25, 3.99, 17.12], [-0.43, 8.01, 17.08], [2.1, 7.29, 17.1], [2.72, 4.74, 17.11], [3.36, 2.17, 17.1], [0.2, 5.47, 17.08], [0.83, 2.91, 17.1], [-4.85, 6.92, 17.1], [-2.32, 6.19, 17.07], [-1.69, 3.64, 17.1], [1.5, 9.83, 12.81], [-1.72, 13.13, 12.84], [-1.04, 10.58, 12.83], [-6.71, 14.61, 12.84], [-4.21, 13.82, 12.84], [-3.6, 11.27, 12.83], [-2.95, 8.78, 12.81], [-6.15, 12.03, 12.85], [-5.51, 9.48, 12.84], [-4.85, 6.95, 12.77], [-8.68, 12.82, 12.81], [-8.05, 10.24, 12.82], [-3.8, 15.31, 14.94], [-0.64, 12.03, 14.96], [-0.01, 9.48, 14.94], [-5.7, 13.49, 14.92], [-3.16, 12.76, 14.96], [-2.54, 10.21, 14.95], [-8.23, 14.23, 14.92], [-5.07, 10.94, 14.93], [-4.43, 8.38, 14.93], [-10.12, 12.4, 14.94], [-7.61, 11.67, 14.93], [-6.97, 9.12, 14.96], [1.46, 9.84, 17.1], [-1.68, 13.12, 17.12], [-1.06, 10.56, 17.11], [-6.75, 14.58, 17.08], [-4.22, 13.86, 17.1], [-3.6, 11.31, 17.11], [-2.96, 8.74, 17.09], [-6.12, 12.04, 17.08], [-5.49, 9.48, 17.11], [-11.17, 13.49, 17.1], [-8.64, 12.76, 17.08], [-8.01, 10.21, 17.1], [-0.82, 0.67, 0.18], [-10.96, 0.71, 0.23], [-12.23, 2.92, 0.25], [-7.15, -1.48, 0.18], [-8.44, 0.68, 0.18], [-9.71, 2.88, 0.2], [-10.93, 5.08, 0.2], [-5.88, 0.68, 0.22], [-7.19, 2.83, 0.24], [-8.42, 5.04, 0.2], [-3.31, 0.67, 0.23], [-4.63, 2.87, 0.28], [-5.91, 5.05, 0.22], [-14.72, 4.31, 2.27], [-9.68, -0.08, 2.28], [-10.95, 2.12, 2.3], [-12.2, 4.33, 2.29], [-7.16, -0.06, 2.27], [-8.44, 2.11, 2.28], [-9.68, 4.31, 2.28], [-4.61, -0.07, 2.28], [-5.9, 2.11, 2.29], [-7.15, 4.3, 2.28], [-2.07, -0.08, 2.27], [-3.35, 2.11, 2.3], [-4.62, 4.32, 2.29], [-10.94, 3.56, 4.36], [-5.88, -0.82, 4.35], [-7.15, 1.36, 4.35], [-8.41, 3.55, 4.35], [-3.34, -0.83, 4.33], [-4.62, 1.36, 4.35], [-5.88, 3.54, 4.33], [-7.14, 5.73, 4.33], [-2.08, 1.36, 4.34], [-12.2, 1.37, 4.37], [-13.46, 3.56, 4.36], [-8.4, -0.82, 4.36], [-9.68, 1.36, 4.36], [-9.66, 2.8, 6.42], [-10.93, 4.99, 6.42], [-5.88, 0.62, 6.42], [-7.13, 2.79, 6.41], [-8.39, 4.98, 6.42], [-3.35, 0.6, 6.4], [-4.6, 2.79, 6.41], [-5.84, 4.96, 6.35], [-0.81, 0.6, 6.41], [-10.93, 0.6, 6.42], [-12.19, 2.81, 6.43], [-7.11, -1.56, 6.45], [-8.4, 0.62, 6.44], [-8.39, 2.1, 8.51], [-9.63, 4.25, 8.48], [-4.63, -0.14, 8.46], [-5.86, 2.08, 8.5], [-7.06, 4.24, 8.43], [-2.11, -0.16, 8.44], [-3.36, 2.02, 8.48], [-4.53, 4.22, 8.47], [-14.7, 4.24, 8.5], [-9.66, -0.15, 8.5], [-10.9, 2.02, 8.48], [-12.16, 4.24, 8.53], [-7.13, -0.09, 8.54], [-12.13, 1.3, 10.59], [-9.53, 1.26, 10.54], [-13.43, 3.47, 10.58], [-5.9, -0.97, 10.56], [-10.69, 3.35, 10.52], [-3.47, -1.04, 10.45], [-7.11, 1.52, 10.58], [-4.69, 1.27, 10.58], [-8.06, 4.58, 10.59], [-2.21, 1.21, 10.56], [-5.78, 3.7, 10.57], [-8.36, -0.84, 10.6], [8.02, 2.86, 0.18], [-2.11, 2.89, 0.22], [-3.38, 5.11, 0.24], [1.7, 0.71, 0.18], [0.41, 2.87, 0.18], [-0.86, 5.07, 0.19], [-2.08, 7.28, 0.19], [2.97, 2.87, 0.23], [1.66, 5.03, 0.24], [0.44, 7.23, 0.19], [5.53, 2.87, 0.24], [4.22, 5.07, 0.29], [2.94, 7.24, 0.23], [-5.88, 6.5, 2.26], [-0.83, 2.11, 2.27], [-2.1, 4.32, 2.28], [-3.35, 6.52, 2.26], [1.69, 2.13, 2.27], [0.42, 4.3, 2.27], [-0.83, 6.5, 2.26], [4.24, 2.12, 2.29], [2.96, 4.31, 2.31], [1.7, 6.49, 2.28], [6.77, 2.1, 2.28], [5.5, 4.3, 2.31], [4.23, 6.51, 2.31], [-2.08, 5.75, 4.32], [2.97, 1.37, 4.36], [1.7, 3.56, 4.35], [0.44, 5.75, 4.33], [5.5, 1.36, 4.36], [4.24, 3.55, 4.37], [2.98, 5.75, 4.36], [1.73, 7.94, 4.34], [6.76, 3.54, 4.35], [-3.35, 3.55, 4.34], [-4.6, 5.75, 4.32], [0.45, 1.36, 4.35], [-0.83, 3.55, 4.33], [-0.82, 4.99, 6.38], [-2.07, 7.2, 6.37], [2.95, 2.82, 6.41], [1.71, 5.01, 6.4], [0.46, 7.2, 6.37], [5.51, 2.78, 6.44], [4.25, 4.99, 6.43], [3.01, 7.2, 6.41], [8.04, 2.76, 6.41], [-2.08, 2.78, 6.41], [-3.33, 4.99, 6.39], [1.72, 0.62, 6.44], [0.43, 2.8, 6.42], [0.44, 4.27, 8.46], [-0.79, 6.45, 8.39], [4.16, 2.09, 8.44], [2.95, 4.3, 8.48], [1.76, 6.5, 8.42], [6.8, 1.97, 8.6], [5.49, 4.19, 8.51], [4.29, 6.43, 8.5], [-5.75, 6.35, 8.35], [-0.84, 2.02, 8.49], [-2.05, 4.2, 8.45], [-3.27, 6.43, 8.45], [1.66, 2.08, 8.5], [1.66, 8.05, 10.51], [-3.24, 3.38, 10.6], [-0.7, 3.44, 10.54], [-4.25, 5.58, 10.55], [2.74, 1.27, 10.57], [-1.84, 5.55, 10.48], [5.06, 1.32, 10.51], [1.7, 3.61, 10.55], [4.06, 3.56, 10.59], [0.58, 5.85, 10.43], [6.47, 3.34, 10.63], [3.01, 5.85, 10.57], [0.35, 1.28, 10.6], [1.71, 9.43, 0.18], [-8.43, 9.46, 0.23], [-9.7, 11.68, 0.24], [-4.63, 7.28, 0.18], [-5.92, 9.43, 0.18], [-7.19, 11.64, 0.2], [-8.4, 13.84, 0.2], [-3.35, 9.44, 0.22], [-4.66, 11.59, 0.24], [-5.89, 13.79, 0.19], [-0.79, 9.44, 0.23], [-2.1, 11.63, 0.29], [-3.38, 13.81, 0.23], [-12.19, 13.07, 2.27], [-7.16, 8.68, 2.27], [-8.42, 10.88, 2.29], [-9.67, 13.09, 2.28], [-4.63, 8.7, 2.26], [-5.91, 10.86, 2.27], [-7.15, 13.06, 2.27], [-2.08, 8.7, 2.27], [-3.37, 10.87, 2.3], [-4.62, 13.06, 2.28], [0.46, 8.68, 2.27], [-0.82, 10.88, 2.31], [-2.09, 13.08, 2.31], [-8.4, 12.31, 4.34], [-3.35, 7.95, 4.32], [-4.63, 10.12, 4.35], [-5.88, 12.3, 4.33], [-0.81, 7.94, 4.32], [-2.09, 10.13, 4.36], [-3.36, 12.31, 4.36], [-4.6, 14.5, 4.34], [0.45, 10.12, 4.35], [-9.67, 10.12, 4.36], [-10.92, 12.33, 4.36], [-5.88, 7.93, 4.34], [-7.15, 10.11, 4.34], [-7.14, 11.53, 6.39], [-8.39, 13.75, 6.4], [-3.37, 9.38, 6.41], [-4.63, 11.55, 6.41], [-5.87, 13.74, 6.38], [-0.83, 9.38, 6.4], [-2.1, 11.56, 6.43], [-3.33, 13.76, 6.41], [1.73, 9.37, 6.42], [-8.4, 9.33, 6.42], [-9.64, 11.55, 6.43], [-4.58, 7.19, 6.37], [-5.89, 9.34, 6.42], [-5.89, 10.73, 8.49], [-7.12, 12.93, 8.41], [-2.14, 8.65, 8.45], [-3.38, 10.82, 8.49], [-4.58, 13.01, 8.43], [0.43, 8.65, 8.45], [-0.85, 10.81, 8.49], [-2.05, 13.0, 8.49], [-12.13, 13.03, 8.51], [-7.15, 8.47, 8.51], [-8.37, 10.7, 8.47], [-9.6, 12.97, 8.51], [-4.66, 8.58, 8.53], [-4.7, 14.49, 10.5], [-9.62, 9.98, 10.6], [-6.96, 9.64, 10.6], [-10.84, 12.24, 10.58], [-3.45, 7.81, 10.54], [-8.18, 11.95, 10.53], [-0.96, 7.86, 10.43], [-4.54, 10.07, 10.57], [-2.14, 10.06, 10.57], [-5.74, 12.23, 10.43], [0.35, 10.09, 10.55], [-3.29, 12.35, 10.57], [-6.42, 6.77, 10.64]]}, "run_times": ["search for forms and paths on the learned potential PET-MAD, 8 runs (107 to 417 atoms): 3 to 3,417 s each on 8 vCPUs (AMD EPYC, Intel Xeon).", "search for forms and paths on the learned potential PET-MAD, 2 runs (416 to 418 atoms): 3,136 to 15,556 s each on 60 vCPUs (AMD EPYC, Intel Xeon).", "force constants on the learned potential PET-MAD, from which DFT's optimiser starts, 16 runs (416 to 417 atoms): 69 to 309 s each on 32 vCPUs (AMD EPYC, Intel Xeon).", "r²SCAN relaxations of forms, paths and saddles in the DFT code, 17 runs (416 to 417 atoms): 51 to 286 s each on one H100.", "search for forms and paths on the learned potential PET-MAD, 7 runs (416 to 417 atoms): 3 to 799 s each on 32 vCPUs (AMD EPYC, Intel Xeon).", "r²SCAN single point, with a search for lower electronic states, in the DFT code, 21 runs (107 to 417 atoms): 34 to 337 s each on one H100.", "PBEsol stresses of the perfect crystal, for its lattice, in the DFT code (1 atoms): 4 s on 16 vCPUs (AMD EPYC).", "PBEsol single point, with a search for lower electronic states, in the DFT code, 7 runs (416 to 417 atoms): 64 to 82 s each on one H100.", "RPBE stresses of the perfect crystal, for its lattice, in the DFT code (1 atoms): 5 s on 16 vCPUs (AMD EPYC).", "RPBE single point, with a search for lower electronic states, in the DFT code, 7 runs (416 to 417 atoms): 83 to 99 s each on one H100.", "r²SCAN relaxations of forms, paths and saddles in the DFT code, 7 runs (107 to 108 atoms): 177 to 686 s each on 8 vCPUs (AMD EPYC 9755).", "PBEsol single point, with a search for lower electronic states, in the DFT code, 5 runs (107 to 108 atoms): 311 to 876 s each on 8 vCPUs (AMD EPYC, AMD EPYC 9755).", "RPBE single point, with a search for lower electronic states, in the DFT code, 5 runs (107 to 108 atoms): 339 to 946 s each on 8 vCPUs (AMD EPYC, AMD EPYC 9755).", "r²SCAN single point, with a search for lower electronic states, in the DFT code (108 atoms): 371 s on 16 vCPUs (AMD EPYC)."]}